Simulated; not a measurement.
{"formula": "Hf(SeO4)2", "space_group": "P-3m1", "property": "Bader charges", "method": {"name": "r²SCAN+rVV10, with Bader's analysis of the density", "program": "our DFT code", "known_error": "In our tests on over 100 crystals, our DFT code's and VASP's mean charges of an element differed by 0.01 e in the median, and by about 0.3 e at most, in perchlorates, where our DFT code's match a calculation with all the electrons."}, "notes": ["Sites are numbered by element in the order of the structure's list, and are given only where an element's atoms differ by 0.05 e or more.", "A Bader charge is not an oxidation state: in a salt it's usually smaller, and in an alloy it also counts how the atoms share the space.", "Our own script averages the atoms' charges, and gives any maximum of the density on a bond between two like atoms of a non-metal or metalloid to those atoms.", "The values leave out spin–orbit coupling.", "The remaining notes are on the crystal's structure and ground state.", "The gap in r²SCAN+rVV10 is typically 20 to 30% too narrow, by our tests."], "structure": {"cell": {"a": 5.508, "c": 6.041}, "sites": [["Hf", "1a", 0, 0, 0], ["Se", "2d", "1/3", "2/3", 0.3022], ["O", "2d", "1/3", "2/3", 0.5655], ["O", "6i", 0.1741, 0.8259, 0.1965]], "relaxed_in": "r²SCAN+rVV10", "starting_structure": "a calculated one from the Alexandria database"}, "values": {"mean_charges_e": {"Hf": 2.86, "Se": 3.12, "O": -1.14}, "charges_of_unlike_sites_e": {"O1": -1.02, "O2": -1.18}, "mean_basin_volumes_Å3": {"Hf": 9.9, "Se": 7.7, "O": 16.4}}, "ground_state": {"method": "r²SCAN+rVV10", "program": "our DFT code", "energy_above_hull_meV_per_atom": 31, "magnetic_order": "none"}, "run_times": {"this_property": ["Our DFT code, r²SCAN+rVV10 single point with Bader charges (11 atoms, 288 k-points): 21 s on 4 vCPUs (AMD EPYC)."]}}